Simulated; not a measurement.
{"series": "Core levels of the products of the adsorption of AlMe2(OiPr) on metals with adsorbed O", "what_changes": "the metal, with its usual cover of O", "about": "These values are gathered from the members' own records, and the series may have further members that aren't given here. A pair of members is compared in the methods that have both. The methods disagree on it if two put it in opposite orders, each by more than any stated margin, and it's otherwise too close to tell if one is within that margin. Signs are counted likewise. A percentage is null where the mean size is within the margin. Agreement between methods doesn't show that they're right.", "quantities": [{"quantity": "Al 2p3/2 binding energy from the Fermi level, in eV", "methods_and_checks": ["Plane-wave PAW DFT in VASP 6.6.1, as the difference of total energies with and without a core hole, corrected on a surface for the hole's periodic images. Each functional takes the same structure, which r²SCAN+rVV10 in our DFT code relaxed, mostly from a learned potential's proposal. Each element's binding energies are tied to one measured line, so the functionals' agreement on their size shows little, and it's their changes between members that test them. The runs have a frozen core, and on our test molecules r²SCAN's 2p shifts of Al, Si, P and S were on average 6 to 7% larger than all-electron PySCF's, by up to 0.6 eV, and some metals' were off by as large a share or more. A small shift whose initial- and final-state parts nearly cancel can be off by a larger one. A member with unlike atoms of an element gives the sort that its note names. Unless the quantity names an element, that atom can be of another element from one member to the next, as the one that binds comes first. Outside metals each face has its own zero, its vacuum level, so a change of binding energy between faces includes that of their potentials, and spectra wouldn't show it as it stands. Members can differ in their site and coverage, and their own records have the known errors."], "members": [{"member": "Mo(110), with half a layer of O in threefold hollows (2×1)", "note": "2p3/2 of Al in C4H10AlO, bonded to O and C, and to 2 O of the surface; its sort is unchecked against measurements", "r²SCAN": 74.1, "RPBE": 74.1, "PBEsol": 73.97}, {"member": "Ir(111), with a quarter layer of O in fcc hollows (2×2)", "note": "2p3/2 of Al in C4H10AlO, bonded to O and C, and to O and Ir of the surface; its sort is unchecked against measurements", "r²SCAN": 72.46, "RPBE": 72.54, "PBEsol": 72.45}], "agreement": {"margin": 0.1, "all methods": {"on_each_member's_sign": {"agree": 2, "disagree": 0}, "on_each_pair's_order": {"agree": 1, "disagree": 0}}, "RPBE against r²SCAN": {"on_each_member's_sign": {"agree": 2, "disagree": 0}, "on_each_pair's_order": {"agree": 1, "disagree": 0}, "mean_difference": 0.04, "mean_absolute_difference_as_percent_of_the_mean_size": 0.1, "mean_absolute_difference_in_changes_between_members_as_percent_of_their_mean_size": 4.9}, "PBEsol against r²SCAN": {"on_each_member's_sign": {"agree": 2, "disagree": 0}, "on_each_pair's_order": {"agree": 1, "disagree": 0}, "mean_difference": -0.07, "mean_absolute_difference_as_percent_of_the_mean_size": 0.1, "mean_absolute_difference_in_changes_between_members_as_percent_of_their_mean_size": 7.3}}}, {"quantity": "shift from free AlMe2(OiPr)'s Al bonded to O and 2 C, in eV", "methods_and_checks": ["Plane-wave PAW DFT in VASP 6.6.1, as the difference of total energies with and without a core hole, corrected on a surface for the hole's periodic images. Each functional takes the same structure, which r²SCAN+rVV10 in our DFT code relaxed, mostly from a learned potential's proposal. Each element's binding energies are tied to one measured line, so the functionals' agreement on their size shows little, and it's their changes between members that test them. The runs have a frozen core, and on our test molecules r²SCAN's 2p shifts of Al, Si, P and S were on average 6 to 7% larger than all-electron PySCF's, by up to 0.6 eV, and some metals' were off by as large a share or more. A small shift whose initial- and final-state parts nearly cancel can be off by a larger one. A member with unlike atoms of an element gives the sort that its note names. Unless the quantity names an element, that atom can be of another element from one member to the next, as the one that binds comes first. Outside metals each face has its own zero, its vacuum level, so a change of binding energy between faces includes that of their potentials, and spectra wouldn't show it as it stands. Members can differ in their site and coverage, and their own records have the known errors."], "members": [{"member": "Mo(110), with half a layer of O in threefold hollows (2×1)", "note": "2p3/2 of Al in C4H10AlO, bonded to O and C, and to 2 O of the surface; counted from free AlMe2(OiPr)'s Al bonded to O and 2 C; its sort is unchecked against measurements", "r²SCAN": -0.25, "RPBE": -0.35, "PBEsol": -0.25}, {"member": "Ir(111), with a quarter layer of O in fcc hollows (2×2)", "note": "2p3/2 of Al in C4H10AlO, bonded to O and C, and to O and Ir of the surface; counted from free AlMe2(OiPr)'s Al bonded to O and 2 C; its sort is unchecked against measurements", "r²SCAN": -1.27, "RPBE": -1.34, "PBEsol": -1.19}], "agreement": {"margin": 0.1, "all methods": {"on_each_member's_sign": {"agree": 2, "disagree": 0}, "on_each_pair's_order": {"agree": 1, "disagree": 0}}, "RPBE against r²SCAN": {"on_each_member's_sign": {"agree": 2, "disagree": 0}, "on_each_pair's_order": {"agree": 1, "disagree": 0}, "mean_difference": -0.085, "mean_absolute_difference_as_percent_of_the_mean_size": 11.2, "mean_absolute_difference_in_changes_between_members_as_percent_of_their_mean_size": 2.9}, "PBEsol against r²SCAN": {"on_each_member's_sign": {"agree": 2, "disagree": 0}, "on_each_pair's_order": {"agree": 1, "disagree": 0}, "mean_difference": 0.04, "mean_absolute_difference_as_percent_of_the_mean_size": 5.3, "mean_absolute_difference_in_changes_between_members_as_percent_of_their_mean_size": 7.8}}}, {"quantity": "O 1s binding energy from the Fermi level, in eV", "methods_and_checks": ["Plane-wave PAW DFT in VASP 6.6.1, as the difference of total energies with and without a core hole, corrected on a surface for the hole's periodic images. Each functional takes the same structure, which r²SCAN+rVV10 in our DFT code relaxed, mostly from a learned potential's proposal. Each element's binding energies are tied to one measured line, so the functionals' agreement on their size shows little, and it's their changes between members that test them. The runs have a frozen core, and on our test molecules r²SCAN's 2p shifts of Al, Si, P and S were on average 6 to 7% larger than all-electron PySCF's, by up to 0.6 eV, and some metals' were off by as large a share or more. A small shift whose initial- and final-state parts nearly cancel can be off by a larger one. A member with unlike atoms of an element gives the sort that its note names. Unless the quantity names an element, that atom can be of another element from one member to the next, as the one that binds comes first. Outside metals each face has its own zero, its vacuum level, so a change of binding energy between faces includes that of their potentials, and spectra wouldn't show it as it stands. Members can differ in their site and coverage, and their own records have the known errors."], "members": [{"member": "Mo(110), with half a layer of O in threefold hollows (2×1)", "note": "1s of O in C4H10AlO, bonded to C and Al, and to Mo of the surface; its sort is unchecked against measurements", "r²SCAN": 531.7, "RPBE": 531.67, "PBEsol": 531.81}, {"member": "Ir(111), with a quarter layer of O in fcc hollows (2×2)", "note": "1s of O in C4H10AlO, bonded to C and Al, and to Ir of the surface; its sort is unchecked against measurements", "r²SCAN": 530.83, "RPBE": 530.87, "PBEsol": 531.02}], "agreement": {"margin": 0.1, "all methods": {"on_each_member's_sign": {"agree": 2, "disagree": 0}, "on_each_pair's_order": {"agree": 1, "disagree": 0}}, "RPBE against r²SCAN": {"on_each_member's_sign": {"agree": 2, "disagree": 0}, "on_each_pair's_order": {"agree": 1, "disagree": 0}, "mean_difference": 0.005, "mean_absolute_difference_as_percent_of_the_mean_size": 0.0, "mean_absolute_difference_in_changes_between_members_as_percent_of_their_mean_size": 8.0}, "PBEsol against r²SCAN": {"on_each_member's_sign": {"agree": 2, "disagree": 0}, "on_each_pair's_order": {"agree": 1, "disagree": 0}, "mean_difference": 0.15, "mean_absolute_difference_as_percent_of_the_mean_size": 0.0, "mean_absolute_difference_in_changes_between_members_as_percent_of_their_mean_size": 9.2}}}, {"quantity": "shift from free AlMe2(OiPr)'s O bonded to C and Al, in eV", "methods_and_checks": ["Plane-wave PAW DFT in VASP 6.6.1, as the difference of total energies with and without a core hole, corrected on a surface for the hole's periodic images. Each functional takes the same structure, which r²SCAN+rVV10 in our DFT code relaxed, mostly from a learned potential's proposal. Each element's binding energies are tied to one measured line, so the functionals' agreement on their size shows little, and it's their changes between members that test them. The runs have a frozen core, and on our test molecules r²SCAN's 2p shifts of Al, Si, P and S were on average 6 to 7% larger than all-electron PySCF's, by up to 0.6 eV, and some metals' were off by as large a share or more. A small shift whose initial- and final-state parts nearly cancel can be off by a larger one. A member with unlike atoms of an element gives the sort that its note names. Unless the quantity names an element, that atom can be of another element from one member to the next, as the one that binds comes first. Outside metals each face has its own zero, its vacuum level, so a change of binding energy between faces includes that of their potentials, and spectra wouldn't show it as it stands. Members can differ in their site and coverage, and their own records have the known errors."], "members": [{"member": "Mo(110), with half a layer of O in threefold hollows (2×1)", "note": "1s of O in C4H10AlO, bonded to C and Al, and to Mo of the surface; counted from free AlMe2(OiPr)'s O bonded to C and Al; its sort is unchecked against measurements", "r²SCAN": -0.01, "RPBE": -0.12, "PBEsol": 0.04}, {"member": "Ir(111), with a quarter layer of O in fcc hollows (2×2)", "note": "1s of O in C4H10AlO, bonded to C and Al, and to Ir of the surface; counted from free AlMe2(OiPr)'s O bonded to C and Al; its sort is unchecked against measurements", "r²SCAN": -0.26, "RPBE": -0.36, "PBEsol": -0.17}], "agreement": {"margin": 0.1, "all methods": {"on_each_member's_sign": {"agree": 1, "disagree": 0, "too_close_to_tell": 1}, "on_each_pair's_order": {"agree": 1, "disagree": 0}}, "RPBE against r²SCAN": {"on_each_member's_sign": {"agree": 1, "disagree": 0, "too_close_to_tell": 1}, "on_each_pair's_order": {"agree": 1, "disagree": 0}, "mean_difference": -0.105, "mean_absolute_difference_as_percent_of_the_mean_size": 77.8, "mean_absolute_difference_in_changes_between_members_as_percent_of_their_mean_size": 4.0}, "PBEsol against r²SCAN": {"on_each_member's_sign": {"agree": 1, "disagree": 0, "too_close_to_tell": 1}, "on_each_pair's_order": {"agree": 1, "disagree": 0}, "mean_difference": 0.07, "mean_absolute_difference_as_percent_of_the_mean_size": 51.9, "mean_absolute_difference_in_changes_between_members_as_percent_of_their_mean_size": 16.0}}}, {"quantity": "C 1s binding energy from the Fermi level, in eV", "methods_and_checks": ["Plane-wave PAW DFT in VASP 6.6.1, as the difference of total energies with and without a core hole, corrected on a surface for the hole's periodic images. Each functional takes the same structure, which r²SCAN+rVV10 in our DFT code relaxed, mostly from a learned potential's proposal. Each element's binding energies are tied to one measured line, so the functionals' agreement on their size shows little, and it's their changes between members that test them. The runs have a frozen core, and on our test molecules r²SCAN's 2p shifts of Al, Si, P and S were on average 6 to 7% larger than all-electron PySCF's, by up to 0.6 eV, and some metals' were off by as large a share or more. A small shift whose initial- and final-state parts nearly cancel can be off by a larger one. A member with unlike atoms of an element gives the sort that its note names. Unless the quantity names an element, that atom can be of another element from one member to the next, as the one that binds comes first. Outside metals each face has its own zero, its vacuum level, so a change of binding energy between faces includes that of their potentials, and spectra wouldn't show it as it stands. Members can differ in their site and coverage, and their own records have the known errors."], "members": [{"member": "Mo(110), with half a layer of O in threefold hollows (2×1)", "note": "1s of C in CH3, bonded to 3 H, and to 3 Mo of the surface; its sort is unchecked against measurements", "r²SCAN": 283.82, "RPBE": 283.91, "PBEsol": 283.96}, {"member": "Ir(111), with a quarter layer of O in fcc hollows (2×2)", "note": "1s of C in CH3, bonded to 3 H, and to O of the surface; its sort is unchecked against measurements", "r²SCAN": 285.57, "RPBE": 285.58, "PBEsol": 285.5}], "agreement": {"margin": 0.1, "all methods": {"on_each_member's_sign": {"agree": 2, "disagree": 0}, "on_each_pair's_order": {"agree": 1, "disagree": 0}}, "RPBE against r²SCAN": {"on_each_member's_sign": {"agree": 2, "disagree": 0}, "on_each_pair's_order": {"agree": 1, "disagree": 0}, "mean_difference": 0.05, "mean_absolute_difference_as_percent_of_the_mean_size": 0.0, "mean_absolute_difference_in_changes_between_members_as_percent_of_their_mean_size": 4.6}, "PBEsol against r²SCAN": {"on_each_member's_sign": {"agree": 2, "disagree": 0}, "on_each_pair's_order": {"agree": 1, "disagree": 0}, "mean_difference": 0.035, "mean_absolute_difference_as_percent_of_the_mean_size": 0.0, "mean_absolute_difference_in_changes_between_members_as_percent_of_their_mean_size": 12.0}}}, {"quantity": "shift from free AlMe2(OiPr)'s C bonded to 3 H and Al, in eV", "methods_and_checks": ["Plane-wave PAW DFT in VASP 6.6.1, as the difference of total energies with and without a core hole, corrected on a surface for the hole's periodic images. Each functional takes the same structure, which r²SCAN+rVV10 in our DFT code relaxed, mostly from a learned potential's proposal. Each element's binding energies are tied to one measured line, so the functionals' agreement on their size shows little, and it's their changes between members that test them. The runs have a frozen core, and on our test molecules r²SCAN's 2p shifts of Al, Si, P and S were on average 6 to 7% larger than all-electron PySCF's, by up to 0.6 eV, and some metals' were off by as large a share or more. A small shift whose initial- and final-state parts nearly cancel can be off by a larger one. A member with unlike atoms of an element gives the sort that its note names. Unless the quantity names an element, that atom can be of another element from one member to the next, as the one that binds comes first. Outside metals each face has its own zero, its vacuum level, so a change of binding energy between faces includes that of their potentials, and spectra wouldn't show it as it stands. Members can differ in their site and coverage, and their own records have the known errors."], "members": [{"member": "Mo(110), with half a layer of O in threefold hollows (2×1)", "note": "1s of C in CH3, bonded to 3 H, and to 3 Mo of the surface; counted from free AlMe2(OiPr)'s C bonded to 3 H and Al; its sort is unchecked against measurements", "r²SCAN": -0.66, "RPBE": -0.76, "PBEsol": -0.56}, {"member": "Ir(111), with a quarter layer of O in fcc hollows (2×2)", "note": "1s of C in CH3, bonded to 3 H, and to O of the surface; counted from free AlMe2(OiPr)'s C bonded to 3 H and Al; its sort is unchecked against measurements", "r²SCAN": 1.7, "RPBE": 1.48, "PBEsol": 1.56}], "agreement": {"margin": 0.1, "all methods": {"on_each_member's_sign": {"agree": 2, "disagree": 0}, "on_each_pair's_order": {"agree": 1, "disagree": 0}}, "RPBE against r²SCAN": {"on_each_member's_sign": {"agree": 2, "disagree": 0}, "on_each_pair's_order": {"agree": 1, "disagree": 0}, "mean_difference": -0.16, "mean_absolute_difference_as_percent_of_the_mean_size": 13.6, "mean_absolute_difference_in_changes_between_members_as_percent_of_their_mean_size": 5.1}, "PBEsol against r²SCAN": {"on_each_member's_sign": {"agree": 2, "disagree": 0}, "on_each_pair's_order": {"agree": 1, "disagree": 0}, "mean_difference": -0.02, "mean_absolute_difference_as_percent_of_the_mean_size": 10.2, "mean_absolute_difference_in_changes_between_members_as_percent_of_their_mean_size": 10.2}}}, {"quantity": "shift from free AlMe2(OiPr)'s C bonded to H, O and 2 C, in eV", "methods_and_checks": ["Plane-wave PAW DFT in VASP 6.6.1, as the difference of total energies with and without a core hole, corrected on a surface for the hole's periodic images. Each functional takes the same structure, which r²SCAN+rVV10 in our DFT code relaxed, mostly from a learned potential's proposal. Each element's binding energies are tied to one measured line, so the functionals' agreement on their size shows little, and it's their changes between members that test them. The runs have a frozen core, and on our test molecules r²SCAN's 2p shifts of Al, Si, P and S were on average 6 to 7% larger than all-electron PySCF's, by up to 0.6 eV, and some metals' were off by as large a share or more. A small shift whose initial- and final-state parts nearly cancel can be off by a larger one. A member with unlike atoms of an element gives the sort that its note names. Unless the quantity names an element, that atom can be of another element from one member to the next, as the one that binds comes first. Outside metals each face has its own zero, its vacuum level, so a change of binding energy between faces includes that of their potentials, and spectra wouldn't show it as it stands. Members can differ in their site and coverage, and their own records have the known errors."], "members": [{"member": "Mo(110), with half a layer of O in threefold hollows (2×1)", "note": "1s of C in C4H10AlO, bonded to H, O and 2 C; counted from free AlMe2(OiPr)'s C bonded to H, O and 2 C; its sort is unchecked against measurements", "r²SCAN": -0.35, "RPBE": -0.48, "PBEsol": -0.37}, {"member": "Ir(111), with a quarter layer of O in fcc hollows (2×2)", "note": "1s of C in C4H10AlO, bonded to H, O and 2 C; counted from free AlMe2(OiPr)'s C bonded to H, O and 2 C; its sort is unchecked against measurements", "r²SCAN": -0.26, "RPBE": -0.39, "PBEsol": -0.26}], "agreement": {"margin": 0.1, "all methods": {"on_each_member's_sign": {"agree": 2, "disagree": 0}, "on_each_pair's_order": {"agree": 0, "disagree": 0, "too_close_to_tell": 1}}, "RPBE against r²SCAN": {"on_each_member's_sign": {"agree": 2, "disagree": 0}, "on_each_pair's_order": {"agree": 0, "disagree": 0, "too_close_to_tell": 1}, "mean_difference": -0.13, "mean_absolute_difference_as_percent_of_the_mean_size": 42.6, "mean_absolute_difference_in_changes_between_members_as_percent_of_their_mean_size": null}, "PBEsol against r²SCAN": {"on_each_member's_sign": {"agree": 2, "disagree": 0}, "on_each_pair's_order": {"agree": 0, "disagree": 0, "too_close_to_tell": 1}, "mean_difference": -0.01, "mean_absolute_difference_as_percent_of_the_mean_size": 3.3, "mean_absolute_difference_in_changes_between_members_as_percent_of_their_mean_size": null}}}, {"quantity": "shift from free AlMe2(OiPr)'s C bonded to 3 H and C, in eV", "methods_and_checks": ["Plane-wave PAW DFT in VASP 6.6.1, as the difference of total energies with and without a core hole, corrected on a surface for the hole's periodic images. Each functional takes the same structure, which r²SCAN+rVV10 in our DFT code relaxed, mostly from a learned potential's proposal. Each element's binding energies are tied to one measured line, so the functionals' agreement on their size shows little, and it's their changes between members that test them. The runs have a frozen core, and on our test molecules r²SCAN's 2p shifts of Al, Si, P and S were on average 6 to 7% larger than all-electron PySCF's, by up to 0.6 eV, and some metals' were off by as large a share or more. A small shift whose initial- and final-state parts nearly cancel can be off by a larger one. A member with unlike atoms of an element gives the sort that its note names. Unless the quantity names an element, that atom can be of another element from one member to the next, as the one that binds comes first. Outside metals each face has its own zero, its vacuum level, so a change of binding energy between faces includes that of their potentials, and spectra wouldn't show it as it stands. Members can differ in their site and coverage, and their own records have the known errors."], "members": [{"member": "Mo(110), with half a layer of O in threefold hollows (2×1)", "note": "1s of C in C4H10AlO, bonded to 3 H and C; counted from free AlMe2(OiPr)'s C bonded to 3 H and C; its own record has a doubt; its sort is unchecked against measurements. With a hole in every cell the work function is under 2 eV, so the species probably draws too many electrons.", "r²SCAN": -0.07, "RPBE": -0.11, "PBEsol": -0.05}, {"member": "Ir(111), with a quarter layer of O in fcc hollows (2×2)", "note": "1s of C in C4H10AlO, bonded to 3 H and C; the mean of 1 at -0.42 and 1 at -0.67 in r²SCAN; counted from free AlMe2(OiPr)'s C bonded to 3 H and C; its sort is unchecked against measurements", "r²SCAN": -0.54, "RPBE": -0.66, "PBEsol": -0.54}], "agreement": {"margin": 0.1, "all methods": {"on_each_member's_sign": {"agree": 1, "disagree": 0, "too_close_to_tell": 1}, "on_each_pair's_order": {"agree": 1, "disagree": 0}}, "RPBE against r²SCAN": {"on_each_member's_sign": {"agree": 1, "disagree": 0, "too_close_to_tell": 1}, "on_each_pair's_order": {"agree": 1, "disagree": 0}, "mean_difference": -0.08, "mean_absolute_difference_as_percent_of_the_mean_size": 26.2, "mean_absolute_difference_in_changes_between_members_as_percent_of_their_mean_size": 17.0}, "PBEsol against r²SCAN": {"on_each_member's_sign": {"agree": 1, "disagree": 0, "too_close_to_tell": 1}, "on_each_pair's_order": {"agree": 1, "disagree": 0}, "mean_difference": 0.01, "mean_absolute_difference_as_percent_of_the_mean_size": 3.3, "mean_absolute_difference_in_changes_between_members_as_percent_of_their_mean_size": 4.3}}}, {"quantity": "shift from the substrate's own line, of a surface atom that the species has changed, in eV", "methods_and_checks": ["Plane-wave PAW DFT in VASP 6.6.1, as the difference of total energies with and without a core hole, corrected on a surface for the hole's periodic images. Each functional takes the same structure, which r²SCAN+rVV10 in our DFT code relaxed, mostly from a learned potential's proposal. Each element's binding energies are tied to one measured line, so the functionals' agreement on their size shows little, and it's their changes between members that test them. The runs have a frozen core, and on our test molecules r²SCAN's 2p shifts of Al, Si, P and S were on average 6 to 7% larger than all-electron PySCF's, by up to 0.6 eV, and some metals' were off by as large a share or more. A small shift whose initial- and final-state parts nearly cancel can be off by a larger one. A member with unlike atoms of an element gives the sort that its note names. Unless the quantity names an element, that atom can be of another element from one member to the next, as the one that binds comes first. Outside metals each face has its own zero, its vacuum level, so a change of binding energy between faces includes that of their potentials, and spectra wouldn't show it as it stands. Members can differ in their site and coverage, and their own records have the known errors."], "members": [{"member": "Mo(110), with half a layer of O in threefold hollows (2×1)", "note": "3d5/2 of surface Mo bonded to O and 10 Mo, and to C of the species; its sort is unchecked against measurements", "r²SCAN": 0.09, "RPBE": 0.06, "PBEsol": 0.07}, {"member": "Ir(111), with a quarter layer of O in fcc hollows (2×2)", "note": "4f7/2 of surface Ir bonded to 9 Ir, and to O of the species; its sort is unchecked against measurements", "r²SCAN": -0.02, "RPBE": -0.04, "PBEsol": -0.03}], "agreement": {"margin": 0.1, "all methods": {"on_each_member's_sign": {"agree": 0, "disagree": 0, "too_close_to_tell": 2}, "on_each_pair's_order": {"agree": 0, "disagree": 0, "too_close_to_tell": 1}}, "RPBE against r²SCAN": {"on_each_member's_sign": {"agree": 0, "disagree": 0, "too_close_to_tell": 2}, "on_each_pair's_order": {"agree": 0, "disagree": 0, "too_close_to_tell": 1}, "mean_difference": -0.025, "mean_absolute_difference_as_percent_of_the_mean_size": null, "mean_absolute_difference_in_changes_between_members_as_percent_of_their_mean_size": 9.1}, "PBEsol against r²SCAN": {"on_each_member's_sign": {"agree": 0, "disagree": 0, "too_close_to_tell": 2}, "on_each_pair's_order": {"agree": 0, "disagree": 0, "too_close_to_tell": 1}, "mean_difference": -0.015, "mean_absolute_difference_as_percent_of_the_mean_size": null, "mean_absolute_difference_in_changes_between_members_as_percent_of_their_mean_size": 9.1}}}]}